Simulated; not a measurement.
{"formula": "Na5TcO4F2", "space_group": "Amm2", "property": "effective masses", "method": {"name": "r²SCAN without spin–orbit coupling or phonons, as the bare bands' conductivity masses, averaged over each edge's carriers at 300 K", "program": "The DFT code and BoltzTraP2 26.3.1"}, "notes": ["A carrier's mass is the harmonic mean over directions.", "The distance to the next band is the least at one k-point, among the states within 0.1 eV of the edge.", "The masses are averaged over magnetic domains.", "The moments are held in their order, which a real crystal may have lost at 300 K. Another order, even of nearly the same energy, can halve or double a heavy mass.", "Values are capped at 50 mₑ. A heavier mass is only rough, and the interpolation's noise can make it far too light.", "The remaining notes are on the crystal's structure and ground state.", "r²SCAN can choose the wrong magnetic order, or give one to a crystal that really has none."], "caution": "Some of these results are doubtful; see the notes after them.", "values": {"electron_mass_mₑ": 4.8, "electron_masses_by_direction_mₑ": {"along a": 3.5, "along b": 5.8, "along c": 5.9}, "electron_density_of_states_mass_mₑ": 4.9, "effective_density_of_conduction_states_at_300_K_per_cm3": 2.7e+20, "distance_to_the_next_conduction_band_of_its_spin_eV": 0.02, "hole_mass_mₑ": 12, "hole_masses_by_direction_mₑ": {"along b": 5.8, "along c": 14, "along a": "over 50"}, "hole_density_of_states_mass_mₑ": 13, "effective_density_of_valence_states_at_300_K_per_cm3": 1.1e+21, "distance_to_the_next_valence_band_of_its_spin_eV": 0.13}, "structure": {"cell": {"a": 6.623, "b": 9.226, "c": 5.535}, "sites": [["Na", "2a", 0, 0, 0], ["Na", "8f", 0.2499, 0.1884, 0.4956], ["Tc", "2b", 0.5, 0, 0.0128], ["O", "4c", 0.2819, 0, 0.2173], ["O", "4e", 0.5, 0.16, 0.8168], ["F", "4d", 0, 0.1931, 0.7693]], "relaxed_in": "r²SCAN", "starting_structure": "a calculated one from the Alexandria database"}, "ground_state": {"method": "r²SCAN", "program": "dft", "energy_above_hull_meV_per_atom": 63, "magnetic_order": "antiferromagnetic"}, "notes_on_the_results": {"notes": ["Holes: 5.84 mₑ along b, 14.1 along c and 3000 along a, with a harmonic mean of 12.4. Their density-of-states mass, with all bands and valleys, is 12.8 mₑ. At the edge's own wavevector, the next band of its spin lies 0.17 eV lower. Among the states within 0.1 eV of the edge, that vertical distance falls to about 0.13 eV.", "The gap of these bands, 1.64 eV, is well under HSE06's, 2.92, so their edges may be other states than the real ones, or have other shapes.", "The magnetic cell is twice as large as the crystal's primitive cell. That folds the bands, so the next band can be the same one, brought from another wavevector.", "The remaining notes are on the crystal's structure and ground state.", "Without a U, the gap in r²SCAN of a compound with moments on an open d shell can be several times too narrow."], "on_the_method": {"known_error": "We have no test on magnets or on bands as narrow as its electrons' and holes', whose masses depend strongly on the functional, and whose real carriers often hop as small polarons."}}, "run_times": {"this_property": ["r²SCAN single point with band energies, 6 runs (24 atoms, 128 k-points, spin-polarised): from 29 s (bands at 60 k-points) to 2.7 min (bands at 320 k-points) on 16 vCPUs, summing to 9.8 min.", "BoltzTraP2, band interpolation and Boltzmann transport (24 atoms, 14 bands, 216 irreducible k-points): 8 s on 4 vCPUs (Intel Xeon).", "Together these used 2.6 vCPU-hours."]}}